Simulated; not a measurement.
{"formula": "Hf2TiPt4Sb4", "space_group": "I-42m", "property": "dielectric response", "method": {"name": "r²SCAN perturbation theory, at 0 K", "program": "dft", "known_error": "In our tests against measurements, in r²SCAN, electronic permittivities over 5, in transition metals' compounds, were typically 16% too high (12 crystals), and static ones under 20 in those compounds were 13% off (10, mostly measured at room temperature)."}, "notes": ["In our tests on crystals that have gaps under 1.5 eV and no Pb or Bi, the electronic permittivity was up to 40% off.", "The indices and the reflectance, at normal incidence, hold well below the gap and above the vibrations, and the polarisability is by Clausius and Mossotti's relation. A single permittivity is a mean over directions, and the single index and the reflectance follow from the mean electronic permittivity. The principal indices are listed lowest first, and the birefringence is their spread.", "Tensors have x along a and y in the plane of a and b, and a Born tensor is that of the atom at its site's listed position, with a row for each direction of the field. An element's sites are numbered in the structure's order.", "The listed frequencies are harmonic, at Γ and transverse, with each degenerate set given once. Stability away from Γ wasn't calculated.", "The static permittivity is for a cell that keeps its shape, so it leaves out any part from a piezoelectric strain.", "The values leave out spin–orbit coupling."], "caution": "Some of these results are doubtful; see the notes after them.", "values": {"static_permittivity": 19.3, "electronic_permittivity": 16.4, "ionic_permittivity": 2.93, "refractive_index": 4.05, "principal_refractive_indices": [3.982, 4.085, 4.085], "birefringence": 0.103, "reflectance_below_the_gap": 0.365, "electronic_polarisability_Å3_per_formula_unit": 49.2, "static_permittivity_tensor": [[19.6, 0, 0], [0, 19.6, 0], [0, 0, 18.9]], "electronic_permittivity_tensor": [[16.7, 0, 0], [0, 16.7, 0], [0, 0, 15.9]], "born_charges_e": [{"site": "Hf", "mean": 2.48, "tensor": [[2.39, 0.34, 0], [-0.34, 2.39, 0], [0, 0, 2.67]]}, {"site": "Ti", "mean": 2.49, "tensor": [[2.7, 0, 0], [0, 2.7, 0], [0, 0, 2.06]]}, {"site": "Pt", "mean": -3.27, "tensor": [[-3.28, 0.04, 0.07], [0.04, -3.28, 0.07], [-0.44, -0.44, -3.27]]}, {"site": "Sb1", "mean": 1.21, "tensor": [[1.42, 0, 0], [0, 1.2, 0], [0, 0, 1.02]]}, {"site": "Sb2", "mean": 1.61, "tensor": [[1.5, 0.19, 0], [0.19, 1.5, 0], [0, 0, 1.82]]}], "infrared_active_frequencies_cm-1": [91, 96, 109, 115, 126, 129, 141, 169, 170, 184, 190, 203, 251, 256], "permittivity_that_each_adds": [0.01, 0.02, 0.02, 0.01, 0.05, 0.14, 0.09, 0.63, 1.35, 0.05, 0.11, 0.0, 0.11, 0.36], "other_optical_frequencies_cm-1": [100, 106, 114, 135, 158, 160, 186], "highest_polar_longitudinal_frequency_cm-1": 261}, "structure": {"cell": {"a": 6.305, "c": 12.387}, "sites": [["Hf", "4d", 0, 0.5, 0.25], ["Ti", "2a", 0, 0, 0], ["Pt", "8i", 0.2299, 0.2299, 0.1284], ["Sb", "4c", 0, 0.5, 0], ["Sb", "4e", 0, 0, 0.2685]], "relaxed_in": "r²SCAN", "starting_structure": "a calculated one from the Open Quantum Materials Database"}, "ground_state": {"method": "r²SCAN", "program": "dft", "energy_above_hull_meV_per_atom": 4, "magnetic_order": "none"}, "notes_on_the_results": {"notes": ["The k-mesh may be coarse for the vibrations. It wasn't refined further, since a small error in their forces would change the static permittivity by under 4%.", "The least direct gap is only 1.29 eV in r²SCAN, whose gaps are usually too narrow, so the electronic permittivity and the figures that grow with it may be too large. In our tests r²SCAN's ε∞ was 7% above measurement in GaAs, but 29% in Cu₂O, whose band edge has d states.", "Of the 2.93 that the ions add to the mean permittivity, 1.35 comes from the vibration at 170 cm⁻¹ (kinetic energy 47% Sb and 46% Pt), 0.63 from that at 169 cm⁻¹ (48% Pt and 47% Sb) and 0.36 from that at 256 cm⁻¹ (86% Ti). The lowest vibration that adds 0.1 or more is at 129 cm⁻¹ (55% Pt, 25% Hf and 18% Sb), and adds 0.14. The polar vibrations' mean frequency, weighted by what each adds and taken over inverse squares, is 173 cm⁻¹.", "The lowest optical vibration's kinetic energy is 64% Pt, 22% Sb and 14% Hf, and the highest one's 86% Ti.", "The remaining notes are on the crystal's structure and ground state.", "Without spin–orbit coupling, a narrow gap in r²SCAN of a compound of Sb, Te, Hg or Tl can be too wide as well as too narrow."]}, "run_times": {"this_property": ["r²SCAN DFPT Γ-point phonons, permittivity and Born charges with their ground state (11 atoms, 5×5×5 k-mesh, further k-points of its own for the field's response): 95 s on 16 vCPUs (AMD EPYC)."]}}